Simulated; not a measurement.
{"formula": "LiCa2CuN2", "space_group": "P4_2/mnm", "property": "refractive index and optical absorption", "method": {"name": "r²SCAN by independent particles, moved to HSE06's gap, without excitons, local fields, phonons or spin–orbit coupling", "program": "dft", "known_error": "In our tests on 54 crystals with direct gaps over 1.2 eV, it missed the refractive index measured below the gap by 3% on average, while Abbe numbers were about a quarter too high, and absorption near the edge was often only half the measured."}, "notes": ["The onsets share the error of HSE06's gap. In our tests on 80 compounds of Cu or Ag, HSE06 missed the measured gap by 0.35 eV on average, and was usually too narrow.", "The remaining notes are on the crystal's structure and ground state.", "The gap in r²SCAN is typically 20 to 30% too narrow, by our tests."], "values": {"refractive_index_at_long_wavelengths": 2.45, "electronic_permittivity": 5.99, "refractive_index_at_589_nm": 2.87, "refractive_index_at_589_nm_by_polarisation": {"across c": 2.98, "along c": 2.62}, "birefringence_at_long_wavelengths": 0.086, "birefringence_at_589_nm": 0.359, "abbe_number": null, "onset_of_direct_absorption_at_1_per_μm_eV": 2.16, "onset_above_band_gap_eV": 0.04, "onset_of_direct_absorption_at_10_per_μm_eV": 2.57, "direct_absorption_at_589_nm_per_μm": 0, "efficiency_of_an_ideal_solar_cell_0.5_μm_thick_by_direct_absorption_percent": 19.1}, "structure": {"cell": {"a": 5.262, "c": 6.592}, "sites": [["Li", "2a", 0, 0, 0], ["Ca", "4d", 0, 0.5, 0.25], ["Cu", "2b", 0, 0, 0.5], ["N", "4f", 0.2524, 0.2524, 0]], "relaxed_in": "r²SCAN", "starting_structure": "a calculated one from the Materials Project"}, "ground_state": {"method": "r²SCAN", "program": "dft", "energy_above_hull_meV_per_atom": 0, "magnetic_order": "none"}, "notes_on_the_results": {"notes": ["Every transition is moved up by 0.84 eV, which makes the least direct gap 2.12 eV, as in HSE06. That is also its band gap.", "The transition across r²SCAN's least direct gap, at Γ, is weak: its Kane energy 2|p|²/m is 0.17 eV, as a mean over polarisations (0.25 across c and 0.01 along c). Several states lie at each end, and the Kane energy is summed over those at one end. The first transition at that point whose mean Kane energy is 1 eV or more lies 0.08 eV higher.", "Some polarisation reaches 1 per μm at 2.15 eV, and at 2.46 eV all of them do, a spread of 0.30 eV. By axis, it is first reached at 2.15 eV across c and 2.46 eV along c.", "Up to 9 eV, the mean ε₂, smoothed by 0.1 eV, has peaks of 7.0 at 4.2 eV and 7.3 at 5.6 eV.", "The mean index rises by 0.2567 from 656 to 486 nm, for an Abbe number of 7.3, which doesn't count, since the crystal absorbs at or near those wavelengths.", "Sunlight (AM1.5G) offers 12.0 mA/cm² above the band gap of 2.12 eV, of which a film 500 nm thick on a mirror, with no reflection at its front, absorbs 11.4. With only the radiative loss of a perfect absorber with that gap, a film's efficiency would be 19.1%."]}, "run_times": {"this_property": ["HSE06 single point with band energies (12 atoms, 100 k-points, bands at 4 k-points): 18 s on 16 vCPUs (AMD EPYC).", "r²SCAN single point with independent-particle optics (12 atoms, 96 k-points, 48-point k-mesh for the optics, 111 bands, k·p interpolation between the k-points): 45 s on 4 vCPUs (Intel Xeon).", "r²SCAN single point with independent-particle optics (12 atoms, 96 k-points, 1 k-point for the optics, 37 empty bands): 13 s on 4 vCPUs (Intel Xeon).", "Together these used 8.7 vCPU-minutes."]}}